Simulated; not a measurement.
{"formula": "MgSe", "space_group": "R-3m", "property": "lattice thermal conductivity", "of": {"temperature_K": 300}, "method": {"name": "harmonic phonons by finite displacements in r²SCAN+rVV10", "program": "Our DFT code for the forces and phonopy 4.13 for the interpolation, with our own scripts for the force constants and sums", "known_error": "In our tests of r²SCAN, 11 of 136 crystals with a measured structure had an imaginary mode, and in 7 crystals whose lowest mode was at 20i to 73i cm⁻¹, VASP's lay within 9 cm⁻¹ of it."}, "notes": ["Wavevectors q are in the reciprocal axes of the conventional cell.", "The remaining notes are on the crystal's structure and ground state.", "The gap in r²SCAN+rVV10 is typically 20 to 30% too narrow, by our tests."], "values": {"conductivity_W_per_m_K": null}, "structure": {"cell": {"a": 4.323, "c": 21.577}, "sites": [["Mg", "6c", 0, 0, 0.2168], ["Se", "6c", 0, 0, 0.0923]], "relaxed_in": "r²SCAN+rVV10", "starting_structure": "a calculated one from the Alexandria database"}, "ground_state": {"method": "r²SCAN+rVV10", "program": "our DFT code", "energy_above_hull_meV_per_atom": 146, "magnetic_order": "none"}, "notes_on_the_results": {"notes": ["No conductivity was calculated, since the Boltzmann equation needs every phonon to be real.", "There are imaginary modes at 1 of the 8 wavevectors that were calculated. The lowest calculated mode is 15i cm⁻¹ at q = (0, 0, 3/2). It has 77% of its kinetic energy on Se and 23% on Mg, and moves the atoms mostly perpendicular to c. So the crystal would probably distort at 0 K, unless zero-point motion prevents it. Heat can make such a structure stable, which harmonic phonons can't show.", "The remaining notes are on the crystal's structure and ground state.", "The crystal lies 146 meV per atom above another structure of this formula, a measured one (COD 9008673) in space group Fm-3m."]}, "run_times": {"this_property": ["Our DFT code, r²SCAN+rVV10 single point, 5 runs (4 atoms, 256 k-points): 4 to 8 s each on 4 vCPUs (AMD EPYC), summing to 35 s.", "Our DFT code, r²SCAN+rVV10 single point, 24 runs: from 5 s (8 atoms, 128 k-points) to 41 s (16 atoms, 64 k-points) on 16 vCPUs, summing to 4.7 min.", "Our DFT code, r²SCAN DFPT permittivity and Born charges with their ground state (4 atoms, 108 k-points, further k-points of its own for the field's response): 9 s on 4 vCPUs (AMD EPYC).", "phonopy, phonon spectrum and thermal properties from given force constants (4 atoms): 2 s on 4 vCPUs (AMD EPYC).", "phonopy, phonon density of states from given force constants (4 atoms): 2 s on 4 vCPUs (AMD EPYC).", "Together these used 78 vCPU-minutes."]}}